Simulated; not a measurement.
{"formula": "Ta3Mn2", "space_group": "P4/mmm", "property": "plasma frequency and Fermi velocity", "method": {"name": "r²SCAN", "program": "The DFT code and BoltzTraP2 26.3.1", "known_error": "In our tests on 28 metals, its plasma frequencies missed the measured ones by 13% in the median and were mostly too high, most of all in the magnets Fe and FeSn, at 1.7 and 2.6 times the measured."}, "notes": ["BoltzTraP2 interpolated the bands from 330 irreducible k-points. The sums over the Fermi surface are at 300 K, without spin–orbit coupling. The plasma frequency is Drude's, unscreened. All electrons are taken to have one mean free path λ, which isn't calculated. Correlations that make electrons heavier are left out."], "structure": {"cell": {"a": 3.068, "c": 15.88}, "sites": [["Ta", "1a", 0, 0, 0], ["Ta", "1d", 0.5, 0.5, 0.5], ["Ta", "2g", 0, 0, 0.1907], ["Ta", "2g", 0, 0, 0.3817], ["Mn", "2h", 0.5, 0.5, 0.0957], ["Mn", "2h", 0.5, 0.5, 0.2872]], "relaxed_in": "r²SCAN", "starting_structure": "a calculated one, made by putting other elements into a structure from the Materials Project or the Crystallography Open Database and relaxing it with the learned potential PET-OMat"}, "values": {"plasma_frequency_eV": 4.21, "rms_fermi_velocity_1e5_m_per_s": 5.48, "resistivity_times_mean_free_path_1e-16_ohm_m2": 15.8, "lowest_plasma_frequency_eV": 3.08, "highest_plasma_frequency_eV": 4.67, "resistivity_times_mean_free_path_along_best_axis_1e-16_ohm_m2": 13.0, "resistivity_times_mean_free_path_along_worst_axis_1e-16_ohm_m2": 27.9}, "ground_state": {"method": "r²SCAN", "program": "dft", "energy_above_hull_meV_per_atom": 24, "magnetic_order": "none"}, "notes_on_the_results": {"notes": ["The plasma frequency is 4.67 eV in the ab plane and 3.08 along c, with a root mean square of 4.21. On their own k-mesh, these sums have 0.34 states per eV and atom at the Fermi level.", "The resistivity times λ is 13.0 × 10⁻¹⁶ Ω m² in the ab plane and 27.9 along c, with a harmonic mean of 15.8."]}, "run_times": {"this_property": ["r²SCAN single point with band energies (10 atoms, 324 k-points, bands at 63 k-points): 18 s on 4 vCPUs (AMD EPYC).", "r²SCAN single point with band energies, 4 runs (10 atoms, 324 k-points): from 11 s (bands at 144 k-points) to 16 s (bands at 320 k-points) on 16 vCPUs (AMD EPYC), summing to 56 s.", "BoltzTraP2, band interpolation and Boltzmann transport, 3 runs (10 atoms): from 6 s (8 bands, 144 irreducible k-points) to 8 s (8 bands, 330 irreducible k-points) on 4 vCPUs (AMD EPYC), summing to 21 s.", "Together these used 18 vCPU-minutes."]}}